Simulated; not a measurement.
{"formula": "Ca2W2N5", "space_group": "C2/m", "property": "optical response and colour of a metal", "method": {"name": "r²SCAN", "program": "dft", "known_error": "In our tests on 21 metals, its reflectance near 633 nm missed the measured one by 4 percentage points in the median, but by 19 to 28 in copper, TiN and AuAl₂, and in an earlier test by 38 in VN."}, "notes": ["The spectrum is that of independent particles, without local fields or spin–orbit coupling. The free electrons' damping isn't calculated, but taken as 0.1 eV. The transitions between bands are smeared by 0.1 eV, and their lifetimes, which would smooth peaks and dips, are left out.", "A reflectance is a flat surface's at normal incidence, and the colour is that of its mirror reflection in daylight. They and ε are means over polarisations. The film is free-standing and has that mean ε, and the sunlight is AM1.5G. The sphere is far smaller than the wavelength, and a value for a range is a mean over photon energy. The dip is the lowest clear local minimum from 390 to 750 nm, and its place is only rough.", "The lowest plasmon is taken as the first energy at which ε₁ rises through zero with an ε₂ under 2, or under 5 if that zero is sharp. The strongest peak of energy loss can lie far higher."], "values": {"unscreened_plasma_energy_of_free_electrons_eV": 1.62, "least_unscreened_plasma_energy_over_polarisations_eV": 0.4, "polarisation_of_plasmon_and_onset": "in the direction in which the crystal conducts best", "lowest_plasmon_eV": 0.92, "interband_onset_eV": 1.19, "width_of_clear_window_above_plasmon_eV": 0.27, "reflectance_percent": {"450 nm": 24, "550 nm": 23, "633 nm": 27, "650 nm": 27}, "permittivity_at_633_nm": {"ε1": 4.7, "ε2": 4.8}, "dip_in_reflectance": {"wavelength_nm": 510, "reflectance_percent": 21}, "interband_ε2": {"0.5 eV": 0.0, "0.75 eV": 0.02, "1 eV": 0.61, "1.25 eV": 2.5, "1.5 eV": 2.9, "2 eV": 4.3, "3 eV": 4.7, "5 eV": 6.3}, "colour_CIELAB": {"L*": 56, "a*": 7, "b*": -1, "C*": 7}, "sunlight_absorbed_by_an_opaque_piece_percent": 73, "daylight_through_a_10_nm_film_percent": 72, "width_of_hyperbolic_range_eV": 0.57, "absorption_of_a_small_sphere_in_water_um2_per_um3": {"400 to 700 nm": 6.2, "700 to 1350 nm": 2.6}, "mean_interband_ε2_from_800_to_2500_nm": 1.2}, "structure": {"cell": {"a": 12.328, "b": 3.692, "c": 5.834, "beta": 99.97}, "sites": [["Ca", "4i", 0.4243, 0, 0.6902], ["W", "4i", 0.1456, 0, 0.8934], ["N", "2a", 0, 0, 0], ["N", "4i", 0.1132, 0, 0.5854], ["N", "4i", 0.3205, 0, 0.9852]], "relaxed_in": "r²SCAN", "starting_structure": "a calculated one from the Alexandria database"}, "ground_state": {"method": "r²SCAN", "program": "dft", "energy_above_hull_meV_per_atom": 66, "magnetic_order": "none"}, "notes_on_the_results": {"notes": ["The free electrons' plasma energy is 1.62 eV (2.6 along b, 1.1 perpendicular to the bc plane and 0.4 along c). The plasmon is given for light polarised in the direction in which the crystal conducts best. With the transitions between bands, the lowest plasmon lies at 0.92 eV, where that polarisation's ε₁ rises through zero and ε₂, with the free electrons' part, is 0.93.", "Up to 8 eV, the mean ε₂ of the transitions between bands has local peaks of 7.5 at 1.8 eV, 4.8 at 3.0 eV, 7.7 at 4.2 eV and 8.4 at 6.3 eV. For light polarised in the direction in which the crystal conducts best, the ε₂ of the transitions between bands first reaches 1 at 1.19 eV. It stays under 1 from the plasmon up to 1.19 eV, which is a clear window of 0.27 eV.", "At 633 nm, by axis, ε is 1.7 + 13i at 9° from a, 4.1 + 0.98i along b and 8.3 + 0.44i nearly perpendicular to the ab plane. Depending on the polarisation, the reflectance runs from 12 to 44%, a contrast of 32 points.", "Between 0.5 and 5 eV, a small sphere of it in water absorbs with its most prominent peak at 0.78 eV, where its cross-section for each volume is 20 μm² per μm³ and ε is −3.3 + 1.4i for the polarisation that absorbs most. By 5 eV that cross-section has risen further, to 34. The sphere's plasmon needs ε₁ near −3.5 and a small ε₂.", "From 0.3 eV, the lowest energy that is looked at, to 0.87 eV the crystal is hyperbolic: ε₁ is negative for one polarisation and positive for another, and in both larger in size than ε₂. The loss matters least at 0.55 eV, where ε is −14 + 3.8i along b and 9.6 + 0.42i at 31° from a. Its upper end is set by the negative ε₁, and just beyond it ε is −0.82 + 1.0i along b."]}, "run_times": {"this_property": ["r²SCAN single point with independent-particle optics (9 atoms, 540 k-points, 61 empty bands, k·p interpolation between the k-points): 8.0 min on 16 vCPUs (AMD EPYC)."]}}